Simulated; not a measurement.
{"formula": "Mg2CoV2O8", "space_group": "Cmce", "property": "electronic permittivity and Born charges", "method": {"name": "HSE06 perturbation theory, with the ions held, on the structure from r²SCAN+U (U = 2.3 eV on Co and 1 eV on V), in its magnetic order", "program": "dft", "known_error": "In our tests of HSE06 on 15 magnetic insulators, beside four in which it gave no value or didn't finish, the electronic permittivity was typically 6% from the measured one, and no crystal's mean error was much over 10%, except in two compounds of Eu, whose values were 20 and 51% too high."}, "notes": ["The indices and the reflectance, at normal incidence, hold well below the gap and above the vibrations, and the polarisability is by Clausius and Mossotti's relation. A single permittivity is a mean over directions, and the single index and the reflectance follow from the mean electronic permittivity. The principal indices are listed lowest first, and the birefringence is their spread.", "Tensors have x along a and y in the plane of a and b, and a Born tensor is that of the atom at its site's listed position, with a row for each direction of the field. An element's sites are numbered in the structure's order.", "The structure's stability wasn't tested in HSE06.", "The remaining notes are on the crystal's structure and ground state.", "In our tests on oxides, the gap in r²SCAN with a U missed measured ones by 0.5 eV on average, and was about as often too wide as too narrow.", "r²SCAN+U can choose the wrong magnetic order, or give one to a crystal that really has none."], "caution": "The crystal's structure or ground state is in some doubt; see the notes after the results.", "structure": {"cell": {"a": 6.034, "b": 11.435, "c": 8.301}, "sites": [["Mg", "8e", 0.25, 0.1345, 0.25], ["Co", "4a", 0, 0, 0], ["V", "8f", 0, 0.1214, 0.6195], ["O", "8f", 0, 0.0017, 0.247], ["O", "8f", 0, 0.249, 0.7266], ["O", "16g", 0.2288, 0.1177, 0.5004]], "relaxed_in": "r²SCAN+U (U = 2.3 eV on Co and 1 eV on V)", "starting_structure": "a calculated one from the Materials Project"}, "values": {"electronic_permittivity": 3.87, "refractive_index": 1.97, "principal_refractive_indices": [1.913, 1.975, 2.01], "birefringence": 0.098, "reflectance_below_the_gap": 0.106, "electronic_polarisability_Å3_per_formula_unit": 16.7, "electronic_permittivity_tensor": [[4.04, 0, 0], [0, 3.66, 0], [0, 0, 3.9]], "born_charges_e": [{"site": "Mg", "mean": 2.51, "tensor": [[2.06, 0, -0.62], [0, 2.92, 0], [0.05, 0, 2.55]]}, {"site": "Co", "mean": 2.52, "tensor": [[3.3, 0, 0], [0, 1.8, -0.47], [0, -0.84, 2.47]]}, {"site": "V", "mean": 3.84, "tensor": [[3.92, 0, 0], [0, 3.67, 0.15], [0, -0.2, 3.92]]}, {"site": "O1", "mean": -2.03, "tensor": [[-1.17, 0, 0], [0, -2.42, 0.95], [0, 1.41, -2.5]]}, {"site": "O2", "mean": -1.87, "tensor": [[-1.13, 0, 0], [0, -3.01, -0.97], [0, -1.08, -1.47]]}, {"site": "O3", "mean": -1.85, "tensor": [[-2.66, 0.23, 1.25], [0.28, -1.03, 0.02], [1.06, -0.17, -1.87]]}]}, "ground_state": {"method": "r²SCAN+U", "program": "dft", "energy_above_hull_meV_per_atom": 0, "magnetic_order": "ferromagnetic", "kind_of_order_is_decided_in_this_method": false}, "notes_on_the_results": {"notes": ["The remaining notes are on the crystal's structure and ground state.", "The magnetic order is undecided, since the lowest states are too close to rank with confidence."]}, "run_times": {"this_property": ["HSE06 single point (26 atoms, 3×3×3 k-mesh, spin-polarised): 3.1 min on 16 vCPUs (AMD EPYC 9R45).", "HSE06 DFPT permittivity and Born charges with their ground state (26 atoms, 3×3×3 k-mesh, further k-points of its own for the field's response, spin-polarised): 5.2 min on 32 vCPUs (AMD EPYC).", "Together these used 3.6 vCPU-hours."]}}